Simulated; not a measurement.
{"formula": "Ir2PdAl3", "space_group": "P4/mmm", "property": "optical response and colour of a metal", "method": {"name": "r²SCAN", "program": "dft", "known_error": "In our tests on 21 metals, its reflectance near 633 nm missed the measured one by 4 percentage points in the median, but by 19 to 28 in copper, TiN and AuAl₂, and in an earlier test by 38 in VN."}, "notes": ["The spectrum is that of independent particles, without local fields or spin–orbit coupling. The free electrons' damping isn't calculated, but taken as 0.1 eV. The transitions between bands are smeared by 0.1 eV, and their lifetimes, which would smooth peaks and dips, are left out.", "A reflectance is a flat surface's at normal incidence, and the colour is that of its mirror reflection in daylight. They and ε are means over polarisations. The film is free-standing and has that mean ε, and the sunlight is AM1.5G. The sphere is far smaller than the wavelength, and a value for a range is a mean over photon energy.", "The lowest plasmon is taken as the first energy at which ε₁ rises through zero with an ε₂ under 2, or under 5 if that zero is sharp. The strongest peak of energy loss can lie far higher. Over 8 eV ε₁ often grazes zero, so the plasmon can be many eV wide, and another zero could have counted. Its energy hasn't been tested against measurement."], "structure": {"cell": {"a": 2.926, "c": 9.625}, "sites": [["Ir", "2g", 0, 0, 0.337], ["Pd", "1a", 0, 0, 0], ["Al", "1d", 0.5, 0.5, 0.5], ["Al", "2h", 0.5, 0.5, 0.1744]], "relaxed_in": "r²SCAN", "starting_structure": "a calculated one from the Alexandria database"}, "values": {"unscreened_plasma_energy_of_free_electrons_eV": 5.32, "least_unscreened_plasma_energy_over_polarisations_eV": 4.8, "polarisation_of_plasmon_and_onset": "along c", "lowest_plasmon_eV": 20.56, "interband_onset_eV": null, "reflectance_percent": {"450 nm": 39, "550 nm": 50, "633 nm": 54, "650 nm": 56}, "permittivity_at_633_nm": {"ε1": -4.2, "ε2": 11}, "interband_ε2": {"0.5 eV": 41, "0.75 eV": 27, "1 eV": 23, "1.25 eV": 25, "1.5 eV": 22, "2 eV": 10, "3 eV": 8.6, "5 eV": 6.9}, "plasmonic_quality_−ε1/ε2_at_633_nm": 0.39, "colour_CIELAB": {"L*": 76, "a*": 0, "b*": 11, "C*": 11}, "sunlight_absorbed_by_an_opaque_piece_percent": 43, "daylight_through_a_10_nm_film_percent": 39, "width_of_hyperbolic_range_eV": 0.0, "absorption_of_a_small_sphere_in_water_um2_per_um3": {"400 to 700 nm": 20, "700 to 1350 nm": 6.6}, "mean_interband_ε2_from_800_to_2500_nm": 26}, "ground_state": {"method": "r²SCAN", "program": "dft", "energy_above_hull_meV_per_atom": 14, "magnetic_order": "none"}, "notes_on_the_results": {"notes": ["The free electrons' plasma energy is 5.32 eV (4.8 across c and 6.2 along c). The plasmon is given for light polarised along c, where the crystal conducts best. That polarisation's ε₁ first rises through zero at 2.98 eV, but with an ε₂ of 6.5 that is too damped to count as a plasmon. The lowest zero that is sharp, or has little loss, is the plasmon at 20.56 eV.", "Up to 8 eV, the mean ε₂ of the transitions between bands has a local peak of 10 at 3.7 eV. For light polarised along c, the ε₂ of the transitions between bands is already over 1 at 0.3 eV, the lowest energy that is looked at, so no onset is given. A clear window, in which it stays under 1 just above the plasmon, is looked for only where the plasmon lies under 5 eV.", "At 633 nm, by axis, ε is 2.3 + 11i across c and −17 + 9.0i along c. Depending on the polarisation, it reflects 41% across c and 81% along c, a contrast of 40 points.", "Between 0.5 and 5 eV, a small sphere of it in water absorbs with its most prominent peak at 2.80 eV, where its cross-section for each volume is 28 μm² per μm³ and ε is −2.1 + 6.2i for the polarisation that absorbs most. By 5 eV that cross-section has risen further, to 50. The sphere's plasmon needs ε₁ near −3.5 and a small ε₂.", "From 1.79 eV to 2.97 eV, ε₁ is negative for one polarisation and positive for another, and that is the widest of several such stretches. But to count as hyperbolic it has to be larger in size than ε₂ in both, and no such range is 0.05 eV wide. Within that stretch it comes nearest at 2.73 eV, where ε is 4.2 + 9.6i across c and −2.8 + 6.4i along c."]}, "run_times": {"this_property": ["r²SCAN single point with independent-particle optics (6 atoms, 726 k-points, 363-point k-mesh for the optics, 73 bands, k·p interpolation between the k-points): 31 s on 4 vCPUs (AMD EPYC)."]}}